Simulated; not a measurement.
{"formula": "Cu2Al2TeS3", "space_group": "C2", "property": "surface energy and band edges", "of": {"face": "(1 1 -1)", "terminations": ["Cu, with 2 S at 0.21 Å beneath it as cut", "CuAlTeS, with Al at 1.78 Å beneath it as cut"]}, "method": {"name": "r²SCAN on a slab, with HSE06 for the band edges that are marked so", "program": "dft", "known_error": "In our tests on ten faces, ionisation energies were on average 0.4 eV off in HSE06 and 0.8 in r²SCAN, and up to 1.1 and 1.7 too low (MgO), and seven faces' affinities 0.3 and 0.4 eV off on average, and up to 0.9 and 1.2; the surface energy is untested."}, "notes": ["The band edges are the crystal's own, and leave out the face's states in the gap, which either side may hold.", "The cut breaks 4.8 Cu–S (2.31 to 2.33 Å), 2.4 Al–S (2.29 Å) and 2.4 Al–Te (2.57 Å) bonds per nm², for the two new faces together.", "The slab's two sides differ, so its energy and stress are their means, and any pair of numbers is in the order of the terminations.", "The slab is bare and stoichiometric. A learned potential (PET-OMat) chose its cut and starting positions, from which r²SCAN relaxed it, with its middle held. A reconstruction may have been missed.", "The values leave out spin–orbit coupling.", "The remaining notes are on the crystal's structure and ground state.", "r²SCAN puts Cu's and Ag's filled d levels too high, so such a compound's gap is typically 0.6 to 1.1 eV too narrow, and can close."], "values": {"mean_surface_energy_J_per_m2": 0.48, "ionisation_energy_eV": [5.63, 5.38], "electron_affinity_eV": [4.01, 3.76], "ionisation_energy_hse06_eV": [6.27, 6.07], "electron_affinity_hse06_eV": [3.89, 3.68], "filled_surface_states_above_valence_top_eV": 0.18, "mean_tensile_surface_stress_averaged_over_directions_N_per_m": 0.4, "outer_atoms_move_out_from_slab_middle_A": [{"Cu": -0.62}, {"Te": 0.59, "S": -0.06, "Al": -0.7, "Cu": -0.61}]}, "structure": {"cell": {"a": 12.073, "b": 5.477, "c": 5.485, "beta": 116.09}, "sites": [["Cu", "4c", 0.1373, 0, 0.8612], ["Al", "4c", 0.1321, 0.5441, 0.4006], ["Te", "2a", 0, 0.2658, 0], ["S", "2b", 0, 0.7727, 0.5], ["S", "4c", 0.25, 0.2785, 0.7402]], "relaxed_in": "r²SCAN", "starting_structure": "a calculated one from the Open Quantum Materials Database", "slab": {"atoms": 40, "thickness_A": 19.4, "surface_cell": {"a": 6.63, "b": 6.7, "gamma": 108.9}}}, "ground_state": {"method": "r²SCAN", "program": "dft", "energy_above_hull_meV_per_atom": 46, "magnetic_order": "none"}, "notes_on_the_results": {"notes": ["Another cut of this face gives 0.52 J/m², as the mean of its two sides."]}, "run_times": {"this_property": ["The learned potential PET-OMat, first guess at the structure, which DFT may not use (8 atoms): 10 s on 4 vCPUs (AMD EPYC).", "The learned potential PET-OMat, screening and relaxations of candidate slabs, 4 runs (at most 128 atoms): from 49 s (1 face) to 4.3 min (15 faces) on 16 vCPUs, summing to 6.9 min.", "r²SCAN single point, 11 runs: from 12 s (8 atoms, 80 k-points) to 96 s (40 atoms, 16 k-points, cell with vacuum) on 4 vCPUs, summing to 7.2 min.", "r²SCAN single point, 6 runs (cell with vacuum): from 15 s (24 atoms, 12 k-points) to 44 s (40 atoms, 16 k-points) on 16 vCPUs (Intel Xeon), summing to 2.3 min.", "r²SCAN single point, 4 runs: from 8 s (8 atoms, 84 k-points) to 90 s (24 atoms, 16 k-points, cell with vacuum) on 4 vCPUs, summing to 2.0 min.", "r²SCAN relaxation in a fixed cell (24 atoms, 9 k-points, cell with vacuum, 4 steps): 17 s on 16 vCPUs (AMD EPYC).", "r²SCAN relaxation in a fixed cell (40 atoms, 9 k-points, cell with vacuum, 6 steps): 82 s on 4 vCPUs (AMD EPYC).", "r²SCAN relaxation in a fixed cell, 6 runs (9 k-points, cell with vacuum): from 14 s (24 atoms, 5 steps) to 45 s (40 atoms, 6 steps) on 16 vCPUs (Intel Xeon), summing to 2.6 min.", "r²SCAN single point with band energies, 3 runs: from 4 s (8 atoms, 50 k-points, bands at 1 k-point) to 1.7 min (40 atoms, 16 k-points, bands at 29 k-points, cell with vacuum) on 4 vCPUs, summing to 1.9 min.", "r²SCAN single point with band energies, 3 runs (40 atoms, 12 k-points, cell with vacuum): from 44 s to 55 s (both of those: bands at 20 k-points) on 16 vCPUs (Intel Xeon), summing to 2.5 min.", "HSE06 single point with band energies (8 atoms, 60 k-points, bands at 4 k-points): 18 s on 16 vCPUs (Intel Xeon).", "HSE06 single point, 4 runs (24 atoms, cell with vacuum): from 38 s (4 k-points) to 51 s (6 k-points) on 16 vCPUs (Intel Xeon), summing to 2.9 min.", "Together these used 5.6 vCPU-hours.", "These runs were for 5 cuts of its faces together."]}}